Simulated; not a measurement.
{"formula": "VPt7", "space_group": "I4/mmm", "property": "plasma frequency and Fermi velocity", "method": {"name": "r²SCAN", "program": "The DFT code and BoltzTraP2 26.3.1", "known_error": "In our tests on 28 metals, its plasma frequencies missed the measured ones by 13% in the median and were mostly too high, most of all in the magnets Fe and FeSn, at 1.7 and 2.6 times the measured."}, "notes": ["BoltzTraP2 interpolated the bands from 2669 irreducible k-points. The sums over the Fermi surface are at 300 K, without spin–orbit coupling. The plasma frequency is Drude's, unscreened. All electrons are taken to have one mean free path λ, which isn't calculated. Correlations that make electrons heavier are left out.", "These are the figures of the magnetic order that is given, and can change much with that order.", "The remaining notes are on the crystal's structure and ground state.", "r²SCAN can give a metal moments that are too large, or that the real one lacks, and can choose the wrong order."], "structure": {"cell": {"a": 3.908, "c": 15.733}, "sites": [["V", "2a", 0, 0, 0], ["Pt", "2b", 0, 0, 0.5], ["Pt", "4e", 0, 0, 0.2539], ["Pt", "8g", 0, 0.5, 0.1199]], "relaxed_in": "r²SCAN", "starting_structure": "a calculated one from the Alexandria database"}, "values": {"plasma_frequency_eV": 4.49, "rms_fermi_velocity_1e5_m_per_s": 3.15, "resistivity_times_mean_free_path_1e-16_ohm_m2": 8.87, "lowest_plasma_frequency_eV": 3.33, "highest_plasma_frequency_eV": 4.97, "resistivity_times_mean_free_path_along_best_axis_1e-16_ohm_m2": 7.52, "resistivity_times_mean_free_path_along_worst_axis_1e-16_ohm_m2": 13.8, "spin_polarisation_of_current_percent": 9}, "ground_state": {"method": "r²SCAN", "program": "dft", "energy_above_hull_meV_per_atom": 21, "magnetic_order": "ferromagnetic"}, "notes_on_the_results": {"notes": ["The plasma frequency is 4.97 eV in the ab plane and 3.33 along c, with a root mean square of 4.49.", "The resistivity times λ is 7.52 × 10⁻¹⁶ Ω m² in the ab plane and 13.8 along c, with a harmonic mean of 8.87.", "The mean plasma frequency is 3.31 eV for the majority spin and 3.03 eV for the minority spin, which add in squares. In these sums the two spins have 0.78 and 0.39 states per eV and atom, with root-mean-square velocities of 2.85 and 3.68 × 10⁵ m/s. With one relaxation time, the current's spin polarisation is 9%, in favour of the majority spin."]}, "run_times": {"this_property": ["r²SCAN single point with band energies, 14 runs (8 atoms, 800 k-points, spin-polarised): from 12 s (bands at 65 k-points) to 25 s (bands at 534 k-points) on 16 vCPUs (AMD EPYC), summing to 4.8 min.", "BoltzTraP2, band interpolation and Boltzmann transport, 5 runs (8 atoms): from 6 s (17 bands, 65 irreducible k-points) to 69 s (19 bands, 2,669 irreducible k-points) on 4 vCPUs (AMD EPYC), summing to 1.8 min.", "Together these used 85 vCPU-minutes."]}}